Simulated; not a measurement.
{"formula": "Bi2AlSe2BrCl4", "space_group": "P-1", "property": "large polarons", "method": {"name": "r²SCAN+rVV10, by Fröhlich's model and Feynman's solution of it, from the band masses, the Born charges and the vibrations at Γ, with the response to a field in r²SCAN", "program": "dft", "known_error": "In our tests on six simple semiconductors and halides, the electrons' coupling lay within 20% of the value that follows from measurements in five (listed by Devreese, arXiv:cond-mat/0004497) and was half of it in CuCl (whose measured phonon we took from memory), and holes, edges of d or f bands and compounds of Pb, Bi or Po weren't tested."}, "notes": ["Spin–orbit coupling is left out. Where an edge is made of the levels of Bi or Se or Br, other than s levels, it can change that carrier's mass severalfold, and the other values change with the mass.", "Masses are in electron masses, at the polar phonons' energy from each band edge, and α is the Fröhlich coupling. The model leaves out short-range forces, which can trap a carrier whatever its α.", "Here k is in the reciprocal vectors of the cell that is given.", "The remaining notes are on the crystal's structure and ground state.", "Without spin–orbit coupling, the gap in r²SCAN+rVV10 of a compound of Pb, Bi or Po can be far wider than the real one, as it is in PbTe and Bi₂Te₃.", "With spin–orbit coupling a gap in r²SCAN+rVV10 is usually too narrow, so it needn't be nearer the real one than the gap without."], "caution": "Some of these results are doubtful; see the notes after them.", "values": {"electron_frohlich_coupling": 1.96, "electron_polaron_binding_meV": 38, "electron_polaron_mass_m_e": 0.43, "hole_frohlich_coupling": 3.73, "hole_polaron_binding_meV": 75, "hole_polaron_mass_m_e": 3.3, "mean_longitudinal_polar_phonon_meV": 19}, "structure": {"cell": {"a": 6.827, "b": 8.217, "c": 11.319, "alpha": 68.86, "beta": 73.73, "gamma": 72.49}, "sites": [["Bi", "2i", 0.2786, 0.1208, 0.1235], ["Bi", "2i", 0.2788, 0.6133, 0.1309], ["Al", "2i", 0.1646, 0.2285, 0.4624], ["Se", "2i", 0.4316, 0.7103, 0.8652], ["Se", "2i", 0.4392, 0.2104, 0.8562], ["Br", "1a", 0, 0, 0], ["Br", "1c", 0, 0.5, 0], ["Cl", "2i", 0.051, 0.1534, 0.6668], ["Cl", "2i", 0.0604, 0.6487, 0.6618], ["Cl", "2i", 0.3353, 0.9888, 0.4095], ["Cl", "2i", 0.3493, 0.4229, 0.4154]], "relaxed_in": "r²SCAN+rVV10", "starting_structure": "a measured one from the Crystallography Open Database"}, "ground_state": {"method": "r²SCAN+rVV10", "program": "dft", "energy_above_hull_meV_per_atom": 0, "magnetic_order": "none"}, "notes_on_the_results": {"notes": ["ε∞ is 5.63 and ε₀ is 17.4, and 1/ε∞ − 1/ε₀, as a mean over directions, is 0.119. The longitudinal polar modes that screen most lie between 13 and 25 meV.", "Electrons, at the zone-boundary point k = (0.5, 0, 0.5): the conductivity mass is 0.25, and α uses ⟨√m⟩² = 0.34. Summed over the polar modes, α is 1.96, and with a mean phonon of 19 meV the length √(ħ/2mω) is 24.3 Å. The polaron is bound by 38.4 meV, and its mass is 0.43. With the band's anisotropy, the coupling is taken to add to the polaron's mass as α = 2.58 would in a round band. By direction and band, the masses run from about 0.13 to 3.0 or more, so one mass stands for them only roughly.", "Holes, at Γ: the conductivity mass is 0.92, and α uses ⟨√m⟩² = 1.2. Summed over the polar modes, α is 3.73, and with a mean phonon of 19 meV the length √(ħ/2mω) is 12.8 Å. The polaron is bound by 75.2 meV, and its mass is 3.3. With the band's anisotropy, the coupling is taken to add to the polaron's mass as α = 4.85 would in a round band. By direction and band, the masses run from about 0.58 to 14 or more, so one mass stands for them only roughly.", "With so narrow a calculated gap, ε∞ and a light band's mass can be far off, and the polarons' values with them."]}, "run_times": {"this_property": ["r²SCAN+rVV10 finite-difference Γ-point phonons with their ground state (20 atoms, 30 k-points): 7.1 min on 16 vCPUs (AMD EPYC).", "r²SCAN DFPT permittivity and Born charges with their ground state (20 atoms, 30 k-points, 90-point k-mesh for the density and further k-points of its own for the field's response): 4.6 min on 16 vCPUs (AMD EPYC).", "r²SCAN+rVV10 single point with band energies, 2 runs (20 atoms, 18 k-points, bands at 189 k-points): 70 s to 1.7 min each on 16 vCPUs (Intel Xeon).", "Together these used 3.9 vCPU-hours."]}}